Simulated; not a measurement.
{"formula": "Sc5Co2AuIn2", "space_group": "P4/mbm", "property": "altermagnetism and spin splitting", "method": {"name": "r²SCAN", "program": "dft", "known_error": "Its classing of a given order agreed with a second analysis for all 137 antiferromagnets in our tests, so it is as sure as the calculated order and structure."}, "notes": ["The values leave out spin–orbit coupling.", "The remaining notes are on the crystal's structure and ground state.", "r²SCAN puts the magnetic metals Cr, Fe and Co too low in energy beside many of their compounds, so one that has been made can seem unstable, most of all where that element is among its competing phases.", "r²SCAN can give a metal moments that are too large, or that the real one lacks, and can choose the wrong order."], "caution": "Some of these results are doubtful; see the notes after them.", "structure": {"cell": {"a": 10.935, "c": 3.268}, "sites": [["Sc", "2c", 0, 0.5, 0.5], ["Sc", "8j", 0.073, 0.2052, 0.5], ["Co", "4g", 0.3684, 0.8684, 0], ["Au", "2a", 0, 0, 0], ["In", "4g", 0.1733, 0.6733, 0]], "relaxed_in": "r²SCAN", "starting_structure": "a calculated one from the Alexandria database"}, "values": {"is_altermagnet": false, "largest_spin_moment_within_a_sphere_μB": 0.72, "best_other_order_less_best_altermagnet_meV_per_magnetic_atom": -4.0}, "ground_state": {"method": "r²SCAN", "program": "dft", "energy_above_hull_meV_per_atom": 105, "magnetic_order": "antiferromagnetic", "kind_of_order_is_decided_in_this_method": false}, "notes_on_the_results": {"notes": ["In the calculated order, spins are parallel out to 5.22 Å, and opposed in half of the Co–Co pairs at 6.05 Å and in none at 6.54 Å. The real crystal's pattern can be another.", "It isn't an altermagnet, since a translation takes one spin's atoms to the other's, which makes the two spins' bands the same at every k-point. Of the orders that were searched, the best altermagnet lies within 4 meV per Co of it, which is too close to rank. That compares the best order of each sort on the structure and k-points of the search's rougher runs, and so leaves out what each gains by relaxing.", "The remaining notes are on the crystal's structure and ground state.", "The magnetic order is undecided, since the lowest states are too close to rank with confidence."]}}